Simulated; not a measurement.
{"formula": "HfSiO4", "space_group": "I4_1/amd", "property": "a dopant's or impurity's charge states, levels and formation energy", "of": {"defect": "Sc on Hf's site"}, "series": ["Guests on Hf's site in HfSiO4 (I4_1/amd)", "Sc on Hf's site in different crystals"], "results": {"r²SCAN": {"method": {"name": "r²SCAN supercell at one k-point, searched from several starting structures in PBEsol, corrected for its size, and set against HSE06's band edges, with the energies of the states that are stable or nearly so from a larger supercell of 252 atoms", "program": "VASP 6.6.1 for the supercells and the alignment of the band edges, and our DFT code for the host's permittivities, gap in HSE06 and competing phases, with our own scripts for the search, the relaxations and the size correction", "known_error": "As it's run here, 23 levels of single acceptors were 0.20 eV from measured ones on average, or 48% of their mean depth, and mostly too deep. It gave no value for 1 more, which may be the harder ones. The tests of the method as it's run here weren't blind: the calculation, and our rules for which values count, were refined after results on those cases had been seen, though nothing was fitted to them. With earlier builds and no larger supercell, a blind test missed our pass mark on 15 acceptors, whose depths were 0.20 eV from measured ones on average (75% of the mean depth), and mostly too large. Localised holes have come out as much as 0.8 eV too deep, which for Zn in Ga₂O₃ was 108% of the measured depth. Formation energies were checked only for 8 interstitial 3d metals in Si, and were 0.43 eV (16%) from measured ones on average, and mostly too low.", "formation_energies": "They are VASP's, all lowered by 0.22 eV, which is our DFT code's difference from it on single points at a charge of −1, each with its own elements. That is because VASP's PAW files here are lighter."}, "values": {"host_band_gap_in_HSE06_eV": 7.25, "stable_charges": [0, -1], "further_charges_may_be_stable": true, "transition_levels": [{"charges": "0/-1", "rests_on": "the carrier's orbital in the distorted cell without it, which avoids self-interaction", "above_valence_band_eV": 0.93, "below_conduction_band_eV": 6.32, "kind": "hole localised at the defect"}], "formation_energy_with_fermi_level_at_valence_band_top_eV": {"+1": 2.24, "0": 2.14, "-1": 3.07}, "formation_energy_with_fermi_level_in_mid_gap_eV": -0.55, "growth_for_these_energies": {"favours_the_defect": "most", "chemical_potentials_from_elements_at_0_K_eV": {"Sc": -8.22, "Hf": -9.45}, "in_equilibrium_with": ["O₂ gas at 1000 K and 1 bar", "solid Sc₂Si₂O₇ from the Materials Project"]}, "unpaired_electrons": {"0": 1, "-1": 0}, "capture_of_a_carrier": {"charge_before": 0, "captures": "electron", "zero_phonon_line_eV": 6.32, "relaxation_energy_eV": 1.11, "mean_phonon_energy_meV": 75, "huang_rhys_factor": 14.8, "classical_barrier_to_nonradiative_capture_eV": 6.11, "emission_peak_if_radiative_eV": 5.21, "emission_width_at_300_K_eV": 0.72}}, "bader_charges": {"method": "Bader's partition of r²SCAN's density in our DFT code, on VASP's structures and spins, in units of e. They are usually much smaller than formal charges.", "by_the_cell's_charge": {"−1": {"guest": 2.19, "atom_that_it_replaces": 2.81, "nearest_neighbours": [{"element": "O", "count": 8, "mean_charge": -1.54, "in_the_perfect_crystal": -1.53}]}}}, "second_code": {"method": "Our DFT code repeated the stable states in r²SCAN as single points on VASP's structures and spins, with its own PAW files and its own energies of the elements. It then searched each for a lower electronic state, with the spin free and the atoms held. The structures, the band edges, any change in a larger supercell and any hydrogen-like estimate are taken from the first calculation, so those aren't checked. For a localised carrier only the closed shell at its structure was repeated, since its energy is taken from that.", "levels_above_valence_band": {"(0/−1)": {"VASP_eV": 0.93, "dft_eV": 0.95, "difference_as_percent_of_the_gap": 0.2}}, "formation_energy_from_the_elements_in_mid_gap": {"dft_eV": 0.67, "difference_as_percent": -24.8}, "search_by_charge": {"−1": "It found no state more than 0.05 eV lower."}}}, "HSE06": {"method": {"name": "HSE06 supercell at one k-point, with the atoms relaxed from where r²SCAN left them after a search in PBEsol, and corrected for its size, with r²SCAN's changes of energy in a larger supercell of 252 atoms", "program": "Our DFT code, after the semilocal runs in VASP 6.6.1, with our own scripts for the search, the relaxations and the size correction", "known_error": "As it's run here, 22 levels of single acceptors were 0.12 eV from measured ones on average, or 29% of their mean depth. It gave no value for 2 more, which may be the harder ones. The tests of the method as it's run here weren't blind: the calculation, and our rules for which values count, were refined after results on those cases had been seen, though nothing was fitted to them. It usually binds a localised hole less deeply than the study in r²SCAN does."}, "values": {"host_band_gap_eV": 7.25, "stable_charges": [1, -1], "further_charges_may_be_stable": true, "transition_levels": [{"charges": "+1/-1", "above_valence_band_eV": 0.56, "below_conduction_band_eV": 6.68}]}}, "DD-RSH-CAM": {"method": {"name": "DD-RSH-CAM supercell at one k-point, with the atoms relaxed from where r²SCAN left them after a search in PBEsol, and corrected for its size, with r²SCAN's changes of energy in a larger supercell of 252 atoms", "program": "Our DFT code, after the semilocal runs in VASP 6.6.1, with our own scripts for the search, the relaxations and the size correction", "known_error": "As it's run here, 20 levels of single acceptors were 0.53 eV from measured ones on average, or 122% of their mean depth, and mostly too deep. We count that as a miss. It gave no value for 4 more, which may be the harder ones. The tests of the method as it's run here weren't blind: the calculation, and our rules for which values count, were refined after results on those cases had been seen, though nothing was fitted to them. Localised holes have come out over 1 eV too deep, which for Li in MgO is over 150% of the measured depth."}, "values": {"host_band_gap_eV": 8.89, "stable_charges": [1, -1], "further_charges_may_be_stable": true, "transition_levels": [{"charges": "+1/-1", "above_valence_band_eV": 1.62, "below_conduction_band_eV": 7.27}]}}}, "formation_energy_from_the_elements_in_mid_gap": {"about": "The guest comes from its element at 0 K, and any atom that it replaces returns to its own, so no compound limits their chemical potentials. The Fermi level is in the middle of HSE06's gap, and each method has its own lowest charge there. The elements have r²SCAN's structures and magnetic orders in each method, but for weak moments and moves worth under 0.05 eV, and any change that r²SCAN found in a larger supercell is added in each. Unless it's noted otherwise, the r²SCAN and rev-vdW-DF2 values are VASP's, shifted by our DFT code's difference from it on single points in r²SCAN. The HSE06 value comes from the same code and supercells as its levels, with no dispersion forces. The rev-vdW-DF2 value comes from single points in VASP on r²SCAN's structures and spins, at each charge within 0.5 eV of the lowest in r²SCAN. HSE06's and rev-vdW-DF2's formation energies haven't been checked against measurements. HSE06's value rests on elemental Hf and Sc, and a hybrid is poorly suited to a metal with partly filled d bands. The shift of VASP's values is 0.22 eV downwards.", "r²SCAN": {"program": "VASP, shifted towards our DFT code", "charge": -1, "energy_eV": 0.67}, "HSE06": {"program": "our DFT code", "charge": -1, "energy_eV": 0.57, "by_charge_with_fermi_level_at_valence_band_top_eV": {"+1": 3.07, "−1": 4.19}}, "rev-vdW-DF2": {"program": "VASP, shifted towards our DFT code", "charge": -1, "energy_eV": 0.55}, "agreement": {"on_the_sign": "they agree", "spread_eV": 0.12, "spread_as_percent_of_the_mean_size": 20}}, "explaining_quantities": {"about": "These are for the first supercell, and the charges that came out stable, except those whose energy is only an estimate. Each functional relaxes from the last one's structure, and stops once it's predicted to gain under 8 meV more (16 in r²SCAN, after its first step), so distances may be a few hundredths of an Å off its own minimum, or still the last one's. One k-point can split bonds that should be equal, by as much as 6% for a soft centre in a narrow gap, and so a splitting of that size doesn't show a real distortion. A guest's move off its site may be false too. Orbitals are Kohn–Sham ones at the supercell's one k-point, which misses the band edges, and count from that functional's own valence-band top with no correction for the cell's charge, so they aren't transition levels. The nearest atoms needn't all be bonded.", "host_band_edges_on_r²SCAN's_structure_with_the_mean_potentials_aligned": {"r²SCAN": {"valence_band_top_eV": 0.0, "conduction_band_bottom_eV": 5.95}, "HSE06": {"valence_band_top_eV": -0.82, "conduction_band_bottom_eV": 6.43}}, "host_static_permittivity_in_r²SCAN_principal_values": [11.6, 11.6, 11.6], "r²SCAN": {"moments_and_shares": "within VASP's atomic spheres", "nearest_atoms_of_the_replaced_atom_Å": {"O": [2.11, 2.11, 2.11, 2.11, 2.26, 2.26, 2.26, 2.26]}, "by_charge": {"0": {"nearest_atoms_Å": {"O": [2.05, 2.13, 2.13, 2.24, 2.27, 2.32, 2.32, 2.38]}, "guest_off_its_site_Å": 0.13, "largest_move_of_a_host_atom_Å": 0.13, "percent_of_the_trapped_carrier_on_the_guest": 1}, "-1": {"no_atom_moved_in_this_functional": true, "nearest_atoms_Å": {"O": [2.13, 2.13, 2.13, 2.13, 2.32, 2.32, 2.33, 2.33]}, "guest_off_its_site_Å": 0.0, "largest_move_of_a_host_atom_Å": 0.06, "the_cell's_moment_μB": 0, "highest_filled_orbital": {"eV": 0.05, "percent_on_the_guest": 0}, "lowest_empty_orbital": {"eV": 5.95, "percent_on_the_guest": 55}}}}, "HSE06": {"moments_and_shares": "Hirshfeld's and Voronoi's, in our DFT code", "nearest_atoms_of_the_replaced_atom_Å": {"O": [2.12, 2.12, 2.12, 2.12, 2.26, 2.26, 2.26, 2.26]}, "by_charge": {"+1": {"nearest_atoms_Å": {"O": [2.02, 2.06, 2.11, 2.19, 2.19, 2.25, 2.4, 2.47]}, "guest_off_its_site_Å": 0.25, "largest_move_of_a_host_atom_Å": 0.89, "the_cell's_moment_μB": 0, "highest_filled_orbital": {"eV": 0.0, "percent_on_the_guest": 0}, "lowest_empty_orbital": {"eV": 5.17, "percent_on_the_guest": 1}}, "-1": {"nearest_atoms_Å": {"O": [2.13, 2.13, 2.13, 2.13, 2.31, 2.31, 2.31, 2.31]}, "guest_off_its_site_Å": 0.0, "largest_move_of_a_host_atom_Å": 0.05, "the_cell's_moment_μB": 0, "highest_filled_orbital": {"eV": 0.04, "percent_on_the_guest": 0}, "lowest_empty_orbital": {"eV": 7.24, "percent_on_the_guest": 0}}}}, "DD-RSH-CAM": {"moments_and_shares": "Hirshfeld's and Voronoi's, in our DFT code", "nearest_atoms_of_the_replaced_atom_Å": {"O": [2.13, 2.13, 2.13, 2.13, 2.26, 2.26, 2.26, 2.26]}, "by_charge": {"+1": {"nearest_atoms_Å": {"O": [2.03, 2.06, 2.1, 2.19, 2.2, 2.25, 2.43, 2.48]}, "guest_off_its_site_Å": 0.26, "largest_move_of_a_host_atom_Å": 0.93, "the_cell's_moment_μB": 0, "highest_filled_orbital": {"eV": 0.0, "percent_on_the_guest": 0}, "lowest_empty_orbital": {"eV": 7.42, "percent_on_the_guest": 1}}, "-1": {"nearest_atoms_Å": {"O": [2.14, 2.14, 2.14, 2.15, 2.31, 2.31, 2.31, 2.31]}, "guest_off_its_site_Å": 0.0, "largest_move_of_a_host_atom_Å": 0.06, "the_cell's_moment_μB": 0, "highest_filled_orbital": {"eV": 0.04, "percent_on_the_guest": 0}, "lowest_empty_orbital": {"eV": 8.88, "percent_on_the_guest": 0}}}}}, "structure": {"host": {"relaxed_in": "r²SCAN", "relaxed_by": "our DFT code", "origin_choice": 2, "cell": {"a": 6.581, "c": 5.971}, "sites": [["Hf", "4a", 0, 0.75, 0.125], ["Si", "4b", 0, 0.25, 0.375], ["O", "16h", 0, 0.0654, 0.1948]], "starting_structure": "a measured one from the Crystallography Open Database"}, "defect_in_r²SCAN": {"supercell_vectors_Å": [[6.581, -6.581, 5.971], [6.581, 6.581, 5.971], [-6.581, -6.581, 5.971]], "the_16_nearest_atoms_from_the_guest_by_charge_Å": {"0": [["O", 0.0, -2.01, 0.41], ["O", -2.09, 0.14, -0.39], ["O", 2.09, 0.14, -0.39], ["O", 0.0, -1.11, -1.94], ["O", 0.0, 2.22, 0.5], ["O", -1.24, 0.13, 1.96], ["O", 1.24, 0.13, 1.96], ["O", 0.0, 1.39, -1.93], ["Si", 0.0, 0.15, -2.97], ["Si", 0.0, 0.13, 2.99], ["Hf", 0.0, -3.15, -1.48], ["Si", 0.0, -3.19, 1.5], ["Hf", 3.27, 0.13, 1.49], ["Hf", -3.27, 0.13, 1.49], ["Si", -3.29, 0.13, -1.48], ["Si", 3.29, 0.13, -1.48]], "-1": [["O", 0.0, 2.1, 0.4], ["O", -2.1, 0.0, -0.4], ["O", 2.1, 0.0, -0.4], ["O", 0.0, -2.1, 0.4], ["O", 0.0, 1.24, -1.96], ["O", 1.25, 0.0, 1.96], ["O", -1.25, 0.0, 1.96], ["O", 0.0, -1.25, -1.96], ["Si", 0.0, 0.0, -2.98], ["Si", 0.0, 0.0, 2.99], ["Hf", 0.0, 3.26, -1.48], ["Hf", 0.0, -3.27, -1.48], ["Hf", -3.26, 0.0, 1.48], ["Hf", 3.27, 0.0, 1.48], ["Si", -3.29, 0.0, -1.49], ["Si", 0.0, 3.29, 1.49]]}}}, "notes": {"on all the methods": ["Charges from +1 to −2 were calculated, in a supercell of 96 atoms whose images lie 11.1 Å apart. There, at one mean-value k-point, away from Γ, VASP relaxed 30 defect structures with PBEsol, and then, with r²SCAN, the best at each charge that the defect held. A relaxation stops, often at its first step in the second functional, once it is predicted to gain under 4 meV more in the first or 8 meV in the second (16 after its first step), and that gain is counted. One that runs out of steps may have up to 50 meV left. The size correction (after Kumagai and Oba) uses a static permittivity of 11.6. Of the structures in PBEsol, 16 began from random distortions, at charges of +1 and −1, and twelve of these came to no usable end. Where PBEsol left other forms near the best there, the lowest few were relaxed in r²SCAN too. That stage found no clearly lower state that is counted.", "Only the nearest neighbours are listed, so longer bonds may be left out.", "Every value leaves out spin–orbit coupling, which in r²SCAN hardly changes the host's gap.", "The host was relaxed with its symmetry kept. On a coarser k-mesh that both codes took, VASP's gap with the supercell's PAW files differs from our DFT code's in HSE06 by −0.108 eV (−1.5%), and in DD-RSH-CAM by −0.195 eV (−2.2%). The conduction-band bottom is set by our DFT code's gap, so depths below it from VASP's cells would change by as much against VASP's own.", "DD-RSH-CAM's share of exact exchange comes from the electronic permittivity in r²SCAN, and wasn't made self-consistent. Fitted to the screening in the random-phase approximation on r²SCAN's bands, its inverse range is 1.49 Å⁻¹.", "The search can still miss a lower structure. In 91 settled defects of a random sample, twelve further random starting structures at each charge that they held lowered the least energy at some Fermi level by over 0.1 eV in 11, in r²SCAN's first supercell. The median of those falls was 0.4 eV (17% of the gap), and the largest 1.9 eV. Counting unstable charges too, 27 of 424 states fell by over 0.1 eV. This record's values include no such further random structures.", "To scale any error here, 0.1 eV is 1.4% of this crystal's gap in HSE06. The tests and other runs of ours that the methods' notes cite mostly used earlier builds of the programs."], "on r²SCAN": ["Aligned by the mean electrostatic potential, HSE06's valence-band top lies 0.82 eV below r²SCAN's, and its conduction-band bottom 0.48 eV above r²SCAN's, whose gap is 5.95 eV with the supercell's settings. Unless it is said below, a deep level stays put while those edges move, so its depth changes by that edge's shift.", "With r²SCAN, VASP also relaxed the states that are stable or nearly so in a larger supercell, of 252 atoms whose images lie 14.5 Å apart, and corrected them likewise. That changed their energies by +0.01 eV at +1, 0.00 eV at 0 with the hole trapped and 0.00 eV at −1. The results include those changes, while the structures and the relaxation that follows a capture are the first cell's. Any other charge takes the change of the nearest one that was repeated without a trapped carrier. Counting from the valence-band top, the first cell alone gave (0/−1) at 0.93 eV.", "At the level (0/−1) the hole is localised on a single O (one with 1 Hf, 1 Sc and 1 Si neighbours). Its energy is taken from the orbital that it empties, in the distorted cell with that orbital filled, since r²SCAN would spread it out, and moves with the valence-band top from r²SCAN to HSE06. It isn't known whether the defect can turn positive, since no starting structure put a second hole into the first one's distortion.", "At a charge of −1, it has 8 O at 2.13 to 2.33 Å, where Hf had 8 O at 2.12 to 2.26 Å. At a charge of 0 the defect has the localised hole. 74% of its orbital is on one O. The O's bond to Si, of 1.62 Å, lengthens by 0.07 Å, its bond to Sc, of 2.13 Å, lengthens by 0.14 Å, and its bond to Hf, of 2.21 Å, lengthens by 0.17 Å.", "At a charge of +1 it or the atoms near it can rearrange, but the best such structure that was found misses being stable by 0.10 eV where it comes nearest: it has 8 O at 2.03 to 2.46 Å, where Hf had 8 O at 2.12 to 2.26 Å, and one O atom has moved 0.9 Å off its site, and two O have formed a bond of 1.51 Å.", "At a charge of 0 the defect can capture an electron from the conduction-band bottom, which frees 6.32 eV. The atoms then move, by 1.9 amu^½ Å in mass-weighted distance, and give 1.11 eV to phonons, so the emission peaks at 5.21 eV. Of that relaxation, 0.34 eV is the correction for the cell's size, mostly for the ions' polarisation beyond it. The motion and its forces are only those within the cell. By the forces that set off that motion, the phonons' mean energy is 75 meV, and so the Huang–Rhys factor is 15. That makes the band 0.68 eV wide at half its height in the cold, and 0.72 eV at 300 K. The two states' parabolas cross 6.1 eV up, which is the classical barrier to capture without light. Any error in HSE06's gap passes into these energies. Stiff modes rule the phonons' mean energy, so the Huang–Rhys factor is a lower bound. The electron is taken from its band's edge, though by this method it first traps itself in this crystal, by 0.55 eV, which would lower the zero-phonon line by as much. In our tests of an earlier version of this method in GaN, emission peaks were 0.15 to 0.9 eV too low, or 4 to 26% of its gap.", "Where Sc has a partly filled d or f shell, its levels are less sure, since r²SCAN misplaces such a shell.", "By this method a hole also traps itself in the perfect crystal, by 0.36 eV, so no more than the rest of its depth binds it to the defect.", "O₂ is taken as no richer than at 1000 K and 1 bar, and all else is at 0 K. With the Fermi level less than 4.18 eV below the conduction-band bottom its energy is below zero, so it would form until it had pushed the Fermi level back.", "HSE06 often makes so wide a gap too narrow, by a few tenths of an eV or, in the widest, by over 2 eV, so levels may lie further from one edge or both than is given, and one just inside the true gap may be missed. The edges' error also passes into the formation energies of charged states, and of those with a shallow or localised carrier.", "The chemical potentials rest on energies at 0 K in r²SCAN, by our DFT code, of the elements, the host and any competing phases, each relaxed within its symmetry and searched for lower magnetic states in small cells. Those phases were picked from lists of known and predicted crystals by earlier calculations and learned potentials' estimates, so one may have been missed. Unmeasured cells that seem to be only the host with a little of the guest weren't counted.", "The formation energy depends only on the difference between the two chemical potentials, and other pairs may give the same."], "on HSE06": ["Our DFT code then relaxed the perfect cell and three of the defect's structures in HSE06, on the same lattice. The perfect cell's atoms moved by up to 0.01 Å, which gained 0.07 eV, and the defect's structures were given the same moves beforehand. The valence-band top and the gap of 7.24 eV are HSE06's by our DFT code for the crystal's own cell, whose atoms were relaxed likewise, but on a k-mesh and with its symmetry kept. That hardly changed the gap.", "At each structure's end our DFT code searched for a lower electronic state, with the net spin free. The atoms were held in that search, so it can miss a state that is lower only once they have moved. For the states that count it found none more than 0.03 eV lower.", "With r²SCAN, VASP also relaxed the states that are stable or nearly so in a larger supercell, of 252 atoms whose images lie 14.5 Å apart, and corrected them likewise. That changed their energies by +0.01 eV at +1, 0.00 eV at 0 and 0.00 eV at −1. HSE06 wasn't run in that cell, and its energies at those charges are given the same changes. Any other charge takes the change of the nearest one that was repeated without a trapped carrier. Where its own hole is spread and not trapped, that state takes the change of the one without it.", "As the Fermi level rises through the gap, the defect's charge goes from +1 to −1. (+1/−1) lies 0.56 eV above the valence-band top and 6.68 eV below the conduction-band bottom. It takes more than one electron at once (negative U), and there the charge 0 lies 0.18 eV higher.", "Counting from the valence-band top, the study from r²SCAN's energies, in the same gap, has (0/−1) at 0.93 eV. That study's energy at a charge of 0 isn't plain r²SCAN's, whose self-interaction tends to spread a carrier. The trapped hole's energy is taken from its orbital, as calculated in the same structure without that carrier.", "At a charge of −1, it has 8 O at 2.13 to 2.31 Å, where Hf had 8 O at 2.12 to 2.26 Å. At a charge of +1, it has 7 O at 2.02 to 2.40 Å, where Hf had 8 O at 2.12 to 2.26 Å (of which 1 O is now 2.47 Å away), and one O atom has moved 0.9 Å off its site, and two O have formed a bond of 1.46 Å.", "The defect's own relaxation in HSE06 gained 0.07 eV at +1, 0.02 eV at 0 and 0.01 eV at −1. With self-interaction taken out, the study in r²SCAN traps a hole 0.93 eV from the valence-band top, at a charge of 0. Methods can differ by half an eV or more on such a carrier, even on one structure.", "The following capture's numbers are only for information, and aren't settled, since one of its two states isn't counted as stable. At a charge of 0 the defect can capture an electron from the conduction-band bottom, which frees 6.86 eV. The atoms then move, by 2.0 amu^½ Å in mass-weighted distance, and give 1.16 eV to phonons, so the emission peaks at 5.70 eV. Of that relaxation, 0.35 eV is the correction for the cell's size, mostly for the ions' polarisation beyond it. The motion and its forces are only those within the cell. By the forces that set off that motion, the phonons' mean energy is 78 meV, and so the Huang–Rhys factor is 15. That makes the band 0.71 eV wide at half its height in the cold, and 0.74 eV at 300 K. The two states' parabolas cross 7.0 eV up, which is the classical barrier to capture without light. Any error in HSE06's gap passes into these energies. This capture is at the level (0/−1), 0.38 eV above the valence-band top and 6.86 eV below the conduction-band bottom. That isn't among the levels above, since the state at a charge of 0 misses being stable by 0.18 eV where it comes nearest. In that state, with one unpaired electron and 70% of the atoms' spin on one O, it has 8 O at 2.04 to 2.36 Å, where Hf had 8 O at 2.12 to 2.26 Å.", "Where Sc has a partly filled d or f shell, its levels are less sure, since its starting structures and spins come from semilocal functionals, and a hybrid too can misplace such a shell.", "No starting structure put a second hole into the first one's distortion, so a state with two may lie lower than any here, which would deepen its level or add one.", "HSE06 often makes so wide a gap too narrow, by a few tenths of an eV or, in the widest, by over 2 eV, so levels may lie further from one edge or both than is given, and one just inside the true gap may be missed.", "This Sc has no valence electron left to give once the defect's charge is −1, so at +1 the further holes are on the host's atoms."], "on DD-RSH-CAM": ["Our DFT code then relaxed the perfect cell and three of the defect's structures in DD-RSH-CAM, on the same lattice. The perfect cell's atoms moved by up to 0.01 Å, which gained 0.30 eV, and the defect's structures were given the same moves beforehand. The valence-band top and the gap of 8.89 eV are DD-RSH-CAM's by our DFT code for the crystal's own cell, whose atoms were relaxed likewise, but on a k-mesh and with its symmetry kept. That narrowed the gap by 0.03 eV. DD-RSH-CAM's share of exact exchange falls from 100% at short range to 27% at long range, which is the inverse of the crystal's electronic permittivity, and is half way between at 0.3 Å. Where a band edge is made of d levels whose shell isn't full, DD-RSH-CAM's gap can be far too wide: by 1 to 3 eV in the monoxides from MnO to NiO (Liu et al., 2020, J. Phys.: Condens. Matter 32, 015502). In our tests it is 0.7 eV too wide in TiO₂, whose shell is empty, and in LiCoO₂, whose cobalt has no moment, it is 6.5 eV where HSE06 gives 4.2.", "At each structure's end our DFT code searched for a lower electronic state, with the net spin free. The atoms were held in that search, so it can miss a state that is lower only once they have moved. For the states that count it found none more than 0.03 eV lower.", "With r²SCAN, VASP also relaxed the states that are stable or nearly so in a larger supercell, of 252 atoms whose images lie 14.5 Å apart, and corrected them likewise. That changed their energies by +0.01 eV at +1, 0.00 eV at 0 and 0.00 eV at −1. DD-RSH-CAM wasn't run in that cell, and its energies at those charges are given the same changes. Any other charge takes the change of the nearest one that was repeated without a trapped carrier. Where its own hole is spread and not trapped, that state takes the change of the one without it.", "As the Fermi level rises through the gap, the defect's charge goes from +1 to −1. (+1/−1) lies 1.62 eV above the valence-band top and 7.27 eV below the conduction-band bottom. It takes more than one electron at once, but there the charge 0 lies 0.02 eV higher, so near that a negative U isn't shown.", "Counting from the valence-band top, the study from r²SCAN's energies, in HSE06's gap of 7.2 eV, has (0/−1) at 0.93 eV. That puts (0/−1) 6.32 eV below HSE06's conduction-band bottom. That study's energy at a charge of 0 isn't plain r²SCAN's, whose self-interaction tends to spread a carrier. The trapped hole's energy is taken from its orbital, as calculated in the same structure without that carrier.", "At a charge of −1, it has 8 O at 2.14 to 2.31 Å, where Hf had 8 O at 2.13 to 2.26 Å. At a charge of +1, it has 7 O at 2.03 to 2.43 Å, where Hf had 8 O at 2.13 to 2.26 Å (of which 1 O is now 2.48 Å away), and lies 0.3 Å off the site, and one O atom has moved 0.9 Å off its site, and two O have formed a bond of 1.43 Å.", "The defect's own relaxation in DD-RSH-CAM gained 0.13 eV at +1, 0.05 eV at 0 and 0.00 eV at −1. With self-interaction taken out, the study in r²SCAN traps a hole 0.93 eV from the valence-band top, at a charge of 0. Methods can differ by half an eV or more on such a carrier, even on one structure.", "The following capture's numbers are only for information, and aren't settled, since one of its two states isn't counted as stable. At a charge of 0 the defect can capture an electron from the conduction-band bottom, which frees 7.29 eV. The atoms then move, by 2.4 amu^½ Å in mass-weighted distance, and give 1.49 eV to phonons, so the emission peaks at 5.80 eV. Of that relaxation, 0.37 eV is the correction for the cell's size, mostly for the ions' polarisation beyond it. The motion and its forces are only those within the cell. By the forces that set off that motion, the phonons' mean energy is 77 meV, and so the Huang–Rhys factor is 19. That makes the band 0.80 eV wide at half its height in the cold, and 0.84 eV at 300 K. The two states' parabolas cross 5.7 eV up, which is the classical barrier to capture without light. Any error in DD-RSH-CAM's gap passes into these energies. This capture is at the level (0/−1), 1.60 eV above the valence-band top and 7.29 eV below the conduction-band bottom. That isn't among the levels above, since the state at a charge of 0 misses being stable by 0.02 eV where it comes nearest. In that state, with one unpaired electron and 85% of the atoms' spin on one O, it has 8 O at 2.04 to 2.38 Å, where Hf had 8 O at 2.13 to 2.26 Å.", "Where Sc has a partly filled d or f shell, its levels are less sure, since its starting structures and spins come from semilocal functionals, and a hybrid too can misplace such a shell.", "No starting structure put a second hole into the first one's distortion, so a state with two may lie lower than any here, which would deepen its level or add one.", "This Sc has no valence electron left to give once the defect's charge is −1, so at +1 the further holes are on the host's atoms."]}, "run_times": ["HSE06 single point, with a search for lower states, in our DFT code, 2 runs (96 atoms): 383 to 658 s each on 8 vCPUs (AMD EPYC, Intel Xeon).", "HSE06 relaxation, with a search for lower states, in our DFT code, 4 runs (96 atoms): 410 to 1,857 s each on 8 vCPUs (AMD EPYC).", "HSE06 band edges of the host in our DFT code (12 atoms): 18 s on 16 vCPUs (AMD EPYC).", "HSE06 relaxation of the host's own cell in our DFT code (12 atoms): 39 s on 8 vCPUs (AMD EPYC).", "HSE06 band edges of the host in our DFT code (12 atoms): 88 s on 8 vCPUs (Intel Xeon).", "DD-RSH-CAM single point, with a search for lower states, in our DFT code, 2 runs (96 atoms): 646 to 839 s each on 8 vCPUs (AMD EPYC).", "DD-RSH-CAM relaxation, with a search for lower states, in our DFT code, 4 runs (96 atoms): 620 to 4,411 s each on 8 vCPUs (AMD EPYC, Intel Xeon).", "DD-RSH-CAM band edges of the host in our DFT code (12 atoms): 33 s on 16 vCPUs (AMD EPYC).", "DD-RSH-CAM relaxation of the host's own cell in our DFT code (12 atoms): 637 s on 8 vCPUs (Intel Xeon).", "DD-RSH-CAM band edges of the host in our DFT code (12 atoms): 148 s on 8 vCPUs (Intel Xeon).", "HSE06 single point of a reference in our DFT code, 2 runs (2 atoms): 34 to 61 s each on 8 vCPUs (AMD EPYC).", "r²SCAN single point, with a search for lower states, in our DFT code, 3 runs (96 atoms): 58 to 96 s each on 8 vCPUs (AMD EPYC, Intel Xeon).", "r²SCAN single point of a reference in our DFT code, 2 runs (2 atoms): 7 to 11 s each on 8 vCPUs (AMD EPYC)."]}